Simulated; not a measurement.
{"material": "amorphous Al₃₈La₃₁Hf₂₄Zr₇ oxide", "nominal_atomic_percent": {"Al": 14.31, "Hf": 9.04, "La": 11.68, "O": 62.34, "Zr": 2.64}, "how_its_cells_were_made": "The learned potential PET-MAD-S 1.6 cooled 6 melts of about 100 atoms (starting temperature 4200 to 4500 K) at 93 to 99 K/ps, with its pressure corrected to DFT's, to 45% of their starting temperature, and then to 300 K in a few ps. VASP, in r²SCAN+rVV10 without spin, then relaxed each glass's atoms and volume at 0 K. Springs kept the hot anions from pairing. So fast a quench leaves more disorder than a real glass has, and the composition may really crystallise or unmix.", "cell": "Number 5 of 6. One cell's values scatter about the glass's.", "atoms_in_the_cell": {"Al": 14, "Hf": 9, "La": 12, "O": 61, "Zr": 2}, "structure": {"method": "A learned potential's quench, last relaxed in r²SCAN+rVV10 by our DFT code.", "cubic_cell_side_angstrom": 10.886, "positions_angstrom": {"Al": [[0.86, 5.63, 8.58], [1.65, 8.47, 9.09], [3.97, 0.09, 0.76], [1.6, 10.03, 2.73], [6.89, 0.73, 8.21], [5.59, 5.09, 9.43], [6.85, 6.01, 6.54], [9.98, 4.77, 3.67], [1.42, 4.49, 5.72], [5.57, 1.19, 3.43], [9.34, 9.78, 8.87], [10.41, 10.13, 5.78], [2.91, 0.09, 5.06], [9.66, 9.35, 1.13]], "Hf": [[2.83, 3.41, 10.06], [6.57, 9.51, 2.18], [9.59, 6.94, 7.26], [8.75, 3.88, 8.85], [6.97, 4.07, 3.86], [4.12, 6.59, 7.28], [8.54, 2.18, 6.19], [9.1, 7.75, 4.13], [10.73, 3.56, 0.42]], "La": [[1.71, 7.7, 5.41], [3.9, 7.67, 0.57], [7.86, 6.14, 1.24], [6.25, 9.56, 5.57], [0.97, 1.48, 7.38], [0.99, 6.56, 1.91], [6.54, 2.4, 0.21], [6.43, 8.62, 9.24], [2.34, 2.9, 2.9], [0.94, 0.41, 0.03], [4.41, 3.1, 6.31], [9.23, 0.97, 3.12]], "O": [[8.11, 7.14, 5.81], [0.18, 2.11, 1.72], [8.9, 2.89, 10.67], [10.69, 6.47, 4.06], [8.23, 5.34, 7.48], [5.99, 7.43, 7.19], [4.58, 10.84, 4.46], [3.2, 2.23, 8.48], [4.18, 7.66, 5.37], [8.66, 8.18, 8.49], [2.88, 7.98, 7.88], [7.6, 0.43, 6.57], [2.94, 5.41, 6.0], [9.4, 9.73, 4.29], [5.57, 10.27, 7.74], [9.54, 7.78, 1.9], [8.35, 5.6, 3.55], [6.71, 2.88, 5.5], [7.51, 2.46, 8.14], [4.52, 2.62, 3.84], [5.56, 1.31, 9.33], [5.37, 0.42, 1.73], [1.78, 4.27, 0.8], [0.35, 5.43, 6.83], [6.01, 5.36, 2.42], [5.43, 4.91, 7.66], [6.92, 2.47, 2.57], [9.93, 2.96, 7.44], [0.4, 7.37, 8.46], [10.35, 8.26, 5.97], [1.65, 8.41, 3.27], [8.99, 3.33, 4.34], [4.48, 9.87, 10.33], [10.31, 10.44, 7.59], [0.87, 2.49, 9.8], [6.97, 0.06, 3.71], [3.25, 6.15, 2.71], [4.75, 3.94, 10.44], [2.46, 5.03, 8.85], [10.09, 1.04, 5.43], [2.06, 2.87, 5.85], [10.24, 9.56, 10.37], [8.26, 10.35, 1.42], [7.11, 8.12, 3.54], [2.61, 10.05, 1.3], [1.39, 10.1, 5.6], [10.08, 4.88, 1.82], [1.99, 10.27, 9.03], [2.11, 0.63, 3.55], [7.22, 4.87, 10.05], [0.8, 4.25, 4.06], [7.87, 10.63, 9.28], [10.42, 4.97, 9.58], [3.2, 1.63, 0.37], [6.7, 8.11, 0.64], [4.88, 6.69, 9.5], [0.0, 10.29, 2.0], [1.78, 7.72, 10.71], [4.8, 8.45, 2.53], [3.36, 0.63, 6.66], [5.93, 5.43, 5.11]], "Zr": [[4.88, 6.72, 3.64], [3.92, 0.25, 8.59]]}}, "density": {"method": "The volume that VASP's r²SCAN+rVV10 gave after the learned potential's quench.", "known_error": "It was 4% from the measured density (root mean square) in 45 oxide glasses and dense films.", "g_per_cm3": 6.19}, "thermal_conductivity": {"method": "Calculated by the harmonic theory of Allen and Feldman, in r²SCAN+rVV10 without spin, by our plane-wave PAW DFT code. That relaxed the cell's atoms again at its volume, to 0.003 eV/Å, and found its force constants by perturbation theory, at 500 eV and Γ. They were interpolated to 4×4×4 wavevectors, with the long-ranged forces of the Born charges. A mode's diffusivity sums its couplings to the others by the heat flux, and we gave that sum's delta function a Gaussian's standard deviation of 1.2 meV, which is four spacings of the lower half of the modes. The modes have Bose–Einstein statistics, and the structure is frozen at every temperature. Anharmonicity, the long free paths of sound waves, any electrons' heat and a film's interfaces are left out.", "known_error": "It usually reads low, and it failed its check on films. For about 55 bulk oxide glasses at room temperature, it gave a median 0.8 of the measured value, and 0.65 to 1.1 for eight in ten. About a quarter of those were measured as diffusivities, which we multiplied by our own heat capacities. For 19 oxide and nitride films the median was 0.8 too, but that range was 0.5 to 1.6, and it predicted the changes between one laboratory's films no better than assuming none. In–Zn and In–Ga–Zn oxides read 0.45 to 0.75, and no oxide of Hf or Zr could be checked. Other temperatures are nearly unchecked, and the cold values can be much lower still, as Si₃N₄'s was at 100 K.", "at_300_k_w_per_m_k": 0.787, "along_x_y_and_z_at_300_k_w_per_m_k": [0.823, 0.717, 0.821], "by_temperature_w_per_m_k": {"100 K": 0.369, "150 K": 0.524, "200 K": 0.641, "250 K": 0.726, "300 K": 0.787, "400 K": 0.864, "500 K": 0.906, "600 K": 0.932}}, "dielectric_response": {"method": "Perturbation theory in r²SCAN+rVV10 by our DFT code, on a shifted 2×2×2 mesh, with the ions' part from the harmonic modes at Γ. One soft mode can dominate that part in a cell.", "known_error": "These weren't themselves checked against measurements. In 356 oxide cells both constants were a median 2% above those of a method in VASP, whose static constant erred by about 25% against measured oxides. That one was 1.6 to 1.8 times too high for five of nine films with much La or Zr, and only 0.4 to 0.6 of the four highest measured constants, those of Nb₂O₅, SrTa₂O₆, LaLuO₃ and a bismuth borate.", "electronic_dielectric_constant": 3.84, "static_dielectric_constant": 17.1, "mean_born_charges_e": {"Al": 2.83, "Hf": 4.73, "La": 4.13, "O": -2.31, "Zr": 4.71}}, "run_times": ["r²SCAN+rVV10 relaxation, perturbation theory with a field and Allen–Feldman sums in our DFT code (98 atoms): 579 s on 16 vCPUs (AMD EPYC)."]}